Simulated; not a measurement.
{"material": "amorphous Ge₄₉Te₅₁", "family": "selector and phase-change alloys", "design": {"base": "Ge", "second": "Te", "second_percent": 51, "third": null, "third_percent": 0, "fourth": null, "fourth_percent": 0}, "nominal_atomic_percent": {"Ge": 49.0, "Te": 51.0}, "method": "One cell of this glass, which learned potentials quenched from the melt and DFT then relaxed. One cell's values scatter about the glass's. The melts were cooled under a load, which was chosen to bring six trial glasses near their measured densities. So fast a quench leaves more disorder than a real glass has, and the composition may really crystallise or unmix. VASP then calculated the cells in r²SCAN+rVV10 at one k-point, without spin. A cell counts as relaxed if no force is over 0.15 eV/Å. A learned potential proposes how the ions follow a strain or a field, and directions in which it slides are pinned. That can leave one cell's modulus a fifth too high. The moduli are Voigt's averages, an upper bound. Neighbours are counted within 0.4 Å of the sum of their covalent radii but not across four-membered rings, and their means are over the atoms. The mean bond length averages each kind of bond's median. The formation energy is from the elements' crystals and molecules, whose runs had their own cutoff and k-meshes, with no correction. The electrons' responses are plain r²SCAN's. The spectrum is of independent electrons on a finer mesh, with the empty bands raised by HSE06's shift. Tauc's line is fitted where α is 100,000 to 400,000 per cm. The index is at 1550 nm, from that spectrum alone. The index leaves out the defects' absorption, below the Tauc gap or under 0.25 eV in r²SCAN. A nearly gapless cell's index can be a fifth from the others'.", "check_against_measurements": {"summary": "Against measurements on chalcogenide films and glasses, this method's mean error, and its root-mean-square error in a change, were: density 3% low and 4% (32 cases, and 1 with no value); Young's modulus 14% low and 20% (32 cases); index 7% high and 11% (18 cases); dielectric constant κ 4% high and 24% (8 cases, and 2 with no value); Tauc gap 22% low and 29% (27 cases). Over amorphous materials of all sorts, they were 1% high and 2% for 50 bond lengths, and 1% high and 13% for 53 coordination numbers. Between like materials the Tauc gap did no better than predicting no change. There were too few cases to judge dielectric constant κ. No formation energy or thermal conductivity was compared.", "properties": {"density": {"bar": "met", "least_change_taken_as_resolved": "10%"}, "Young's modulus": {"bar": "missed, with an error in a change of 20%, against a bar of 13% and 44% for predicting no change", "least_change_taken_as_resolved": "22%"}, "refractive index": {"bar": "missed, with an error in a change of 11%, against a bar of 3.5% and 22% for predicting no change", "least_change_taken_as_resolved": "13%"}, "mean bond length": {"bar": "missed, with an error in a change of 2.7% among films, against a bar of 2% and 22% for predicting no change", "least_change_taken_as_resolved": "4%"}, "mean coordination number": {"bar": "missed, with an error in a change of 13% (15% among films), against a bar of 10% and 69% for predicting no change", "least_change_taken_as_resolved": "17%"}}, "failed": {"Tauc gap, between like materials": "an error in a change of 29%, against a bar of 9% and 24% for predicting no change"}}, "atoms_in_the_cell": {"Ge": 49, "Te": 51}, "density_g_per_cm3": 5.602, "youngs_modulus_gpa": 34.253, "mean_coordination": 2.98, "mean_bond_length_angstrom": 2.682, "formation_energy_ev_per_atom": 0.063, "refractive_index": 4.669, "bulk_modulus_gpa": 24.764, "shear_modulus_gpa": 13.491, "hse06_gap_between_levels_at_gamma_ev": 0.444, "failures": ["It gave no response to a field. Its gap in r²SCAN is under 0.25 eV, which is too narrow for a finite field."], "structure_from_the_learned_potential": {"cubic_cell_side_angstrom": 14.355, "positions_angstrom": {"Ge": [[7.527, 6.413, 1.089], [2.085, 9.926, 10.821], [8.557, 0.502, 8.768], [11.402, 13.431, 13.26], [3.371, 3.017, 2.949], [1.096, 3.03, 3.967], [11.836, 14.173, 3.084], [1.975, 11.115, 5.59], [6.301, 1.388, 11.996], [12.295, 10.1, 12.446], [0.289, 10.055, 9.008], [8.462, 3.612, 6.091], [3.565, 5.671, 12.004], [5.818, 6.695, 11.352], [7.908, 13.644, 5.297], [0.988, 1.08, 5.431], [9.562, 2.787, 9.047], [13.363, 7.961, 13.303], [0.539, 5.316, 1.027], [12.343, 10.217, 3.992], [6.633, 8.858, 12.457], [11.064, 8.763, 10.451], [2.137, 7.717, 12.071], [4.976, 6.386, 9.036], [4.819, 11.744, 3.105], [2.036, 4.192, 13.554], [5.274, 2.12, 4.342], [4.708, 7.962, 5.588], [1.668, 14.205, 1.909], [7.509, 4.985, 11.861], [6.192, 10.174, 1.646], [7.997, 7.591, 8.964], [11.479, 3.985, 3.393], [8.345, 2.567, 1.774], [0.692, 13.678, 11.953], [7.806, 11.163, 8.255], [5.238, 13.677, 14.257], [13.154, 3.871, 10.395], [3.34, 5.851, 5.131], [8.683, 13.048, 1.365], [12.685, 8.954, 6.149], [3.208, 13.773, 12.367], [9.965, 5.433, 12.025], [6.89, 9.197, 5.154], [5.186, 13.107, 9.251], [0.936, 5.214, 5.116], [12.248, 6.577, 5.757], [13.729, 13.884, 9.895], [13.529, 1.817, 8.929]], "Te": [[6.483, 4.147, 14.106], [13.834, 5.199, 7.285], [11.827, 1.771, 6.969], [6.585, 0.942, 7.047], [11.425, 12.871, 10.648], [3.605, 5.605, 2.551], [9.668, 12.945, 7.372], [11.937, 10.25, 8.323], [0.147, 11.699, 3.638], [5.164, 8.134, 0.363], [10.323, 6.267, 9.395], [3.279, 9.433, 3.839], [6.815, 5.788, 7.206], [0.895, 8.784, 6.706], [2.955, 4.844, 9.583], [4.071, 1.025, 10.424], [10.91, 2.643, 11.373], [13.105, 13.985, 5.532], [4.253, 11.471, 11.393], [2.972, 14.05, 4.441], [10.086, 4.573, 1.148], [7.453, 13.551, 10.784], [1.334, 8.065, 0.228], [7.027, 4.121, 3.746], [13.758, 6.674, 3.56], [7.14, 11.606, 13.995], [9.845, 5.883, 5.076], [12.635, 5.52, 13.901], [4.391, 8.802, 8.074], [11.765, 8.596, 2.058], [1.009, 12.542, 8.326], [11.262, 11.191, 0.304], [10.429, 11.972, 4.027], [3.134, 12.162, 0.844], [8.928, 9.114, 6.854], [1.556, 1.835, 7.834], [14.206, 7.204, 10.852], [13.738, 2.745, 2.074], [9.387, 0.636, 13.987], [6.402, 14.293, 2.347], [9.955, 1.633, 3.936], [4.133, 3.663, 6.279], [6.991, 3.183, 10.022], [8.211, 9.058, 2.904], [8.917, 7.787, 13.48], [6.013, 11.646, 5.722], [0.937, 2.778, 11.64], [13.6, 0.342, 13.851], [3.175, 1.998, 0.49], [8.813, 10.167, 10.641], [0.519, 11.104, 12.67]]}}, "structure_relaxed_by_dft": {"cubic_cell_side_angstrom": 14.397, "positions_angstrom": {"Ge": [[7.357, 6.456, 1.146], [2.03, 9.88, 10.992], [8.63, 0.524, 8.767], [11.29, 13.443, 13.287], [3.379, 3.023, 2.965], [1.079, 3.025, 3.965], [11.995, 14.098, 3.133], [2.035, 11.103, 5.638], [6.21, 1.39, 11.955], [12.368, 9.928, 12.603], [0.517, 10.171, 8.958], [8.732, 3.085, 5.774], [3.733, 5.629, 12.093], [5.973, 6.74, 11.394], [8.082, 13.628, 5.196], [0.982, 1.09, 5.478], [9.571, 2.875, 9.136], [13.497, 7.834, 13.373], [0.606, 5.372, 1.19], [12.42, 10.21, 3.944], [6.699, 8.912, 12.451], [11.084, 9.015, 10.495], [2.221, 7.644, 12.16], [5.114, 6.521, 9.082], [4.723, 11.736, 3.113], [2.028, 4.221, 13.661], [5.229, 2.045, 4.381], [4.888, 7.898, 5.716], [1.637, 14.368, 1.924], [7.615, 4.973, 11.921], [6.088, 10.225, 1.587], [8.073, 7.644, 8.944], [11.416, 3.997, 3.318], [8.065, 2.706, 1.565], [0.635, 13.801, 12.046], [7.814, 11.198, 8.212], [5.086, 13.875, 0.04], [13.17, 3.859, 10.454], [3.428, 5.833, 5.155], [8.572, 13.075, 1.304], [12.715, 8.959, 6.174], [3.193, 13.763, 12.403], [10.086, 5.425, 12.313], [7.012, 9.197, 5.105], [5.0, 13.217, 9.177], [1.001, 5.185, 5.167], [12.332, 6.539, 5.838], [13.77, 13.932, 9.917], [13.451, 1.799, 8.95]], "Te": [[6.356, 4.127, 14.094], [13.946, 5.097, 7.326], [11.783, 1.791, 6.911], [6.758, 1.013, 6.904], [11.39, 13.052, 10.634], [3.749, 5.606, 2.548], [9.744, 12.961, 7.417], [12.255, 10.376, 8.458], [0.191, 11.714, 3.701], [5.056, 8.233, 0.18], [10.506, 6.488, 9.655], [3.354, 9.384, 3.905], [6.892, 5.814, 7.248], [0.94, 8.773, 6.721], [3.08, 4.976, 9.587], [3.929, 1.034, 10.396], [10.886, 2.736, 11.491], [13.137, 14.003, 5.64], [4.171, 11.483, 11.296], [2.993, 14.07, 4.484], [9.84, 4.659, 1.15], [7.328, 13.609, 10.698], [1.395, 8.145, 0.245], [7.018, 4.034, 3.823], [13.963, 6.817, 3.69], [6.925, 11.74, 13.963], [9.968, 5.815, 5.148], [12.748, 5.496, 14.118], [4.473, 8.95, 8.131], [11.946, 8.598, 1.957], [1.195, 12.653, 8.335], [10.94, 11.105, 0.148], [10.444, 11.951, 3.871], [3.015, 12.246, 0.843], [9.052, 9.175, 6.84], [1.442, 1.984, 7.881], [14.353, 7.161, 10.901], [13.787, 2.836, 2.01], [9.276, 0.67, 14.035], [6.391, 14.256, 2.531], [10.028, 1.597, 3.674], [4.14, 3.627, 6.308], [6.964, 3.219, 10.03], [8.171, 9.048, 2.756], [8.876, 7.843, 13.667], [6.13, 11.639, 5.623], [0.881, 2.762, 11.768], [13.55, 0.176, 14.058], [3.228, 2.017, 0.505], [8.833, 10.324, 10.655], [0.429, 11.174, 12.746]]}}, "run_times": ["melt and quench on a learned NEP in LAMMPS, and an anneal on PET-MAD-S 1.6, 6 runs (100 atoms): 895 to 1,823 s each on 4 vCPUs (AMD EPYC).", "r²SCAN+rVV10 relaxation in VASP, 5 runs (100 atoms): 539 to 1,268 s each on 16 vCPUs (AMD EPYC, Intel Xeon).", "r²SCAN response to a field in VASP, 2 runs (100 atoms): 1,639 to 1,883 s each on 16 vCPUs (Intel Xeon).", "r²SCAN+rVV10 force constants in VASP, 2 runs (100 atoms): 369 to 578 s each on 16 vCPUs (AMD EPYC, Intel Xeon).", "r²SCAN+rVV10 elastic constants in VASP, 5 runs (100 atoms): 666 to 1,557 s each on 16 vCPUs (AMD EPYC, Intel Xeon).", "HSE06 levels in VASP, 4 runs (100 atoms): 142 to 271 s each on 16 vCPUs (AMD EPYC, Intel Xeon).", "r²SCAN optical spectrum in VASP, 4 runs (100 atoms): 361 to 577 s each on 16 vCPUs (AMD EPYC, Intel Xeon).", "r²SCAN response to a field in VASP, with no result, 2 runs: 49 to 136 s each on 16 vCPUs (AMD EPYC, Intel Xeon)."]}